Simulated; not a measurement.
{"material": "amorphous As₂₂Te₄₉S₂₉", "nominal_atomic_percent": {"As": 22.0, "S": 29.0, "Te": 49.0}, "how_its_cells_were_made": "A learned potential (a NEP) cooled 6 melts of about 100 atoms (starting temperature 1200 K) at 0.7 K/ps, under 0.3 GPa, and another, PET-MAD, annealed them. VASP, in r²SCAN+rVV10 without spin, then relaxed each glass's atoms and volume at 0 K. The melts were cooled under a load, which was chosen to bring six trial glasses near their measured densities. So fast a quench leaves more disorder than a real glass has, and the composition may really crystallise or unmix.", "cell": "Number 2 of 6. One cell's values scatter about the glass's.", "atoms_in_the_cell": {"As": 22, "S": 29, "Te": 49}, "structure": {"method": "A learned potential's quench, last relaxed in r²SCAN+rVV10 by our DFT code.", "cubic_cell_side_angstrom": 14.607, "positions_angstrom": {"As": [[5.88, 5.9, 0.46], [2.24, 8.29, 11.26], [13.69, 13.01, 6.47], [12.18, 10.88, 14.15], [12.72, 14.36, 0.13], [5.54, 6.4, 4.14], [4.61, 5.93, 7.56], [13.74, 12.66, 13.28], [5.72, 11.6, 13.58], [1.17, 9.1, 2.1], [9.29, 5.46, 13.87], [1.93, 10.92, 6.18], [4.71, 4.72, 11.29], [12.08, 8.32, 7.43], [4.27, 9.44, 8.4], [12.6, 6.73, 4.49], [8.87, 8.53, 12.73], [6.61, 9.53, 1.3], [9.61, 12.84, 14.13], [0.93, 5.19, 6.98], [2.23, 3.14, 9.47], [3.91, 11.36, 3.22]], "S": [[14.26, 7.88, 7.45], [2.51, 10.86, 8.42], [2.39, 3.36, 7.24], [4.67, 9.31, 2.59], [10.43, 8.1, 10.98], [0.47, 12.17, 0.43], [1.09, 10.24, 11.76], [11.2, 6.57, 6.28], [7.82, 6.47, 12.47], [2.68, 5.17, 10.6], [11.16, 5.76, 2.98], [10.78, 0.14, 13.65], [13.61, 9.1, 2.1], [6.88, 11.76, 0.94], [4.28, 9.09, 10.68], [5.89, 9.27, 13.76], [4.4, 4.98, 5.46], [1.32, 13.19, 6.23], [10.95, 12.01, 1.18], [3.09, 7.67, 7.55], [1.65, 11.09, 3.22], [6.46, 7.15, 7.26], [4.77, 5.23, 2.32], [10.49, 11.31, 12.67], [4.08, 11.19, 5.55], [12.04, 10.07, 5.77], [10.0, 7.87, 14.51], [3.79, 13.9, 0.69], [7.89, 4.98, 1.03]], "Te": [[12.17, 4.18, 1.46], [4.48, 0.42, 4.84], [10.93, 1.97, 6.6], [6.97, 1.92, 0.26], [7.98, 3.73, 6.48], [2.9, 11.84, 14.31], [0.88, 5.29, 2.79], [10.12, 4.14, 10.25], [1.17, 5.97, 14.23], [8.46, 8.99, 4.95], [8.87, 8.24, 9.21], [7.82, 14.26, 11.34], [4.36, 4.02, 13.79], [1.94, 7.44, 4.09], [2.9, 2.1, 3.26], [14.02, 0.92, 3.64], [11.06, 9.17, 3.81], [14.01, 4.13, 8.85], [1.55, 0.23, 1.69], [12.93, 1.49, 11.04], [7.69, 11.49, 4.09], [13.22, 7.16, 14.27], [12.54, 5.3, 12.28], [13.98, 4.29, 5.04], [13.47, 0.97, 7.24], [0.71, 0.46, 9.95], [11.47, 1.85, 2.81], [1.92, 0.31, 12.45], [3.84, 14.43, 8.79], [11.35, 13.03, 9.49], [9.41, 13.35, 5.23], [13.23, 11.15, 8.96], [7.19, 11.52, 11.3], [4.9, 2.31, 9.79], [13.83, 1.92, 13.63], [12.86, 13.03, 3.96], [8.27, 0.48, 2.27], [5.71, 0.04, 13.16], [6.72, 1.83, 4.16], [13.61, 6.72, 9.96], [7.76, 13.78, 7.41], [9.44, 1.7, 8.96], [8.62, 2.95, 12.48], [8.06, 5.42, 4.39], [9.03, 11.65, 8.72], [13.4, 9.59, 11.36], [7.85, 5.56, 8.84], [3.08, 7.9, 13.74], [3.58, 13.03, 11.19]]}}, "density": {"method": "The volume that VASP's r²SCAN+rVV10 gave after the learned potential's quench.", "known_error": "It was about 4% under the measured density in 32 chalcogenide glasses and films.", "g_per_cm3": 4.71}, "thermal_conductivity": {"method": "Calculated by the harmonic theory of Allen and Feldman, in r²SCAN+rVV10 without spin, by our plane-wave PAW DFT code. That relaxed the cell's atoms again at its volume, to 0.003 eV/Å, and found its force constants by perturbation theory, at 300 eV and Γ. They were interpolated to 4×4×4 wavevectors. The long-ranged forces of the Born charges are left out in this cell, where the filled and empty levels at that k-point, which may be a defect's, lie within 0.5 eV, and the levels there are smeared by 0.05 eV. A mode's diffusivity sums its couplings to the others by the heat flux, and we gave that sum's delta function a Gaussian's standard deviation of 0.36 meV, which is four spacings of the lower half of the modes. The modes have Bose–Einstein statistics, and the structure is frozen at every temperature. Anharmonicity, the long free paths of sound waves, any electrons' heat and a film's interfaces are left out.", "known_error": "It usually reads low, and it failed its check on changes. For about 35 chalcogenide glasses and films at room temperature, it gave a median of about 0.75 of the measured value, and 0.6 to 1.15 for eight in ten. Most bulk selenides read about 0.7, as did Ge₂Sb₂Te₅, the best-measured film, while one laboratory's films and two Te-rich glasses mostly read high. It followed the changes among bulk Ge–Ga–Se glasses, but among like tellurides it did worse than assuming none. Other temperatures are unchecked, and many such glasses soften or crystallise below 600 K.", "at_300_k_w_per_m_k": 0.143, "along_x_y_and_z_at_300_k_w_per_m_k": [0.142, 0.125, 0.162], "by_temperature_w_per_m_k": {"100 K": 0.132, "150 K": 0.138, "200 K": 0.141, "250 K": 0.142, "300 K": 0.143, "400 K": 0.144, "500 K": 0.144, "600 K": 0.144}}, "run_times": ["r²SCAN+rVV10 relaxation, perturbation theory and Allen–Feldman sums in our DFT code (100 atoms): 973 s on 16 vCPUs (AMD EPYC)."]}